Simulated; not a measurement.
{"material": "amorphous B₀.₈Ti₀.₂O₁.₆ on 4H-SiC", "family": "amorphous insulators on GaN and silicon carbide", "design": {"channel": "4H-SiC", "host": "B", "guest": "Ti", "share": 0.2, "nitrogen": 0}, "what": "one periodic stack of amorphous B₀.₈Ti₀.₂O₁.₆ and 4H-SiC(0001), with two interfaces", "formula": "Ti9B36C120H24O84Si120", "method": "Quenched from the melt with the learned potential PET-MAD, and partly relaxed in r²SCAN with the channel's inner planes held. The barriers use this stack's line-up, HSE06 edges for the channel, and dielectric-dependent PBE0 edges for the vibrating glass. The channel is two mirrored halves, whose backs are capped with hydrogen and face each other across a gap.", "check_against_measurements": {"summary": "Barriers for holes were compared with 18 photoemission values from three groups, mostly of simple oxides on GaN. A change of insulator within one group's values was 0.63 eV off, against 1.03 eV for predicting no change, but among the metal oxides alone it was hardly better than predicting no change. Barriers for electrons failed the same check (1.6 eV off, no better than no change), and oxynitrides, the interface's own dipole and the other properties are unchecked.", "properties": {"barrier for holes": {"bar": "missed, with an error in a change of 0.63 eV, where 0.5 was allowed and predicting no change gives 1.03", "least_change_taken_as_resolved": "0.65 eV"}}, "failed": {"barrier for electrons": "an error in a change of 1.63 eV, against a bar of 0.50 and 1.60 for predicting no change"}}, "known_limit": "Against 12 measured cases on GaN and SiC, ten of this method's conduction edges were within about 0.8 eV, as often high as low. MgO's was about 3 eV too low, and that of an oxide of Al and Ti 1.5 eV too high. So a change in the barrier for electrons between insulators was no better than predicting none.", "caveats": ["By our own rule, a cell is partly crystallised if its cations' strongest Bragg peak is over half a perfect crystal's. Glassy ones have 0.15 to 0.4 of it, and some lie between.", "The hybrid's gaps of these glasses can miss those of real films by about 2 eV either way. Silica's is 9.9 eV against a measured 8.9 (Afanas'ev and Stesmans, 2000), and MgO's barriers on GaN are 2.3 eV for holes and 0.1 for electrons, against a measured 1.2 and 2.8 (Supardan and colleagues, 2019)."], "quench_ps": 13.8, "partly_crystallised": false, "strongest_bragg_peak_of_the_cations": 0.144, "barriers_ev": {"electrons": 1.619, "holes": 2.637}, "r2scan_gap_at_one_k_point_ev": 2.863, "largest_force_left_ev_angstrom": 0.147, "structure_from_learned_potential": {"lattice_angstrom": [[9.228, 5.328, 0.0], [-9.228, 5.328, 0.0], [0.0, 0.0, 48.241]], "sites_fractional": [["Si", 0.9985, 0.5007, 0.5672], ["Si", 0.1607, 0.8349, 0.5678], ["Si", 0.9969, 0.0021, 0.5688], ["Si", 0.1676, 0.338, 0.5673], ["Si", 0.3347, 0.6719, 0.5669], ["Si", 0.3359, 0.169, 0.5692], ["Si", 0.4918, 0.4966, 0.5677], ["Si", 0.6619, 0.8351, 0.5678], ["Si", 0.4976, 0.9984, 0.5675], ["Si", 0.6636, 0.3372, 0.5681], ["Si", 0.8372, 0.6715, 0.5678], ["Si", 0.8289, 0.1699, 0.5682], ["C", 0.1656, 0.669, 0.5552], ["C", 0.3308, 1.0, 0.5559], ["C", 0.1665, 0.1683, 0.5562], ["C", 0.3318, 0.5039, 0.5541], ["C", 0.4994, 0.8353, 0.5529], ["C", 0.4978, 0.3351, 0.5543], ["C", 0.6645, 0.6663, 0.5571], ["C", 0.8305, 0.002, 0.5559], ["C", 0.6627, 0.1688, 0.5552], ["C", 0.8323, 0.5019, 0.555], ["C", 0.9982, 0.8381, 0.554], ["C", 0.9988, 0.3335, 0.5551], ["Si", 0.1666, 0.6673, 0.5159], ["Si", 0.3328, 1.0, 0.5163], ["Si", 0.1667, 0.1665, 0.5164], ["Si", 0.3332, 0.5008, 0.5154], ["Si", 0.5, 0.8337, 0.515], ["Si", 0.4995, 0.3334, 0.5158], ["Si", 0.6661, 0.6664, 0.5165], ["Si", 0.8327, 0.0003, 0.5162], ["Si", 0.6657, 0.1669, 0.516], ["Si", 0.833, 0.5003, 0.5159], ["Si", 0.9998, 0.8345, 0.5156], ["Si", 0.9997, 0.3331, 0.5159], ["C", 0.1667, 0.5, 0.5029], ["C", 0.3333, 0.8333, 0.5029], ["C", 0.1667, 1.0, 0.5029], ["C", 0.3333, 0.3333, 0.5029], ["C", 0.5, 0.6667, 0.5029], ["C", 0.5, 0.1667, 0.5029], ["C", 0.6667, 0.5, 0.5029], ["C", 0.8333, 0.8333, 0.5029], ["C", 0.6667, 1.0, 0.5029], ["C", 0.8333, 0.3333, 0.5029], ["C", 0.0, 0.6667, 0.5029], ["C", 0.0, 0.1667, 0.5029], ["Si", 0.1667, 0.5, 0.4637], ["Si", 0.3333, 0.8333, 0.4637], ["Si", 0.1667, 1.0, 0.4637], ["Si", 0.3333, 0.3333, 0.4637], ["Si", 0.5, 0.6667, 0.4637], ["Si", 0.5, 0.1667, 0.4637], ["Si", 0.6667, 0.5, 0.4637], ["Si", 0.8333, 0.8333, 0.4637], ["Si", 0.6667, 1.0, 0.4637], ["Si", 0.8333, 0.3333, 0.4637], ["Si", 0.0, 0.6667, 0.4637], ["Si", 0.0, 0.1667, 0.4637], ["C", 0.1667, 0.6667, 0.4506], ["C", 0.3333, 0.0, 0.4506], ["C", 0.1667, 0.1667, 0.4506], ["C", 0.3333, 0.5, 0.4506], ["C", 0.5, 0.8333, 0.4506], ["C", 0.5, 0.3333, 0.4506], ["C", 0.6667, 0.6667, 0.4506], ["C", 0.8333, 0.0, 0.4506], ["C", 0.6667, 0.1667, 0.4506], ["C", 0.8333, 0.5, 0.4506], ["C", 0.0, 0.8333, 0.4506], ["C", 0.0, 0.3333, 0.4506], ["Si", 0.1667, 0.6667, 0.4115], ["Si", 0.3333, 0.0, 0.4115], ["Si", 0.1667, 0.1667, 0.4115], ["Si", 0.3333, 0.5, 0.4115], ["Si", 0.5, 0.8333, 0.4115], ["Si", 0.5, 0.3333, 0.4115], ["Si", 0.6667, 0.6667, 0.4115], ["Si", 0.8333, 0.0, 0.4115], ["Si", 0.6667, 0.1667, 0.4115], ["Si", 0.8333, 0.5, 0.4115], ["Si", 0.0, 0.8333, 0.4115], ["Si", 0.0, 0.3333, 0.4115], ["C", 1.0, 0.5, 0.3986], ["C", 0.1667, 0.8333, 0.3986], ["C", 0.0, 0.0, 0.3986], ["C", 0.1667, 0.3333, 0.3986], ["C", 0.3333, 0.6667, 0.3986], ["C", 0.3333, 0.1667, 0.3986], ["C", 0.5, 0.5, 0.3986], ["C", 0.6667, 0.8333, 0.3986], ["C", 0.5, 1.0, 0.3986], ["C", 0.6667, 0.3333, 0.3986], ["C", 0.8333, 0.6667, 0.3986], ["C", 0.8333, 0.1667, 0.3986], ["Si", 1.0, 0.5, 0.3593], ["Si", 0.1667, 0.8333, 0.3593], ["Si", 0.0, 0.0, 0.3593], ["Si", 0.1667, 0.3333, 0.3593], ["Si", 0.3333, 0.6667, 0.3593], ["Si", 0.3333, 0.1667, 0.3593], ["Si", 0.5, 0.5, 0.3593], ["Si", 0.6667, 0.8333, 0.3593], ["Si", 0.5, 1.0, 0.3593], ["Si", 0.6667, 0.3333, 0.3593], ["Si", 0.8333, 0.6667, 0.3593], ["Si", 0.8333, 0.1667, 0.3593], ["C", 0.1667, 0.6667, 0.3462], ["C", 0.3333, 0.0, 0.3462], ["C", 0.1667, 0.1667, 0.3462], ["C", 0.3333, 0.5, 0.3462], ["C", 0.5, 0.8333, 0.3462], ["C", 0.5, 0.3333, 0.3462], ["C", 0.6667, 0.6667, 0.3462], ["C", 0.8333, 0.0, 0.3462], ["C", 0.6667, 0.1667, 0.3462], ["C", 0.8333, 0.5, 0.3462], ["C", 0.0, 0.8333, 0.3462], ["C", 0.0, 0.3333, 0.3462], ["H", 0.1667, 0.6667, 0.324], ["H", 0.3333, 0.0, 0.324], ["H", 0.1667, 0.1667, 0.324], ["H", 0.3333, 0.5, 0.324], ["H", 0.5, 0.8333, 0.324], ["H", 0.5, 0.3333, 0.324], ["H", 0.6667, 0.6667, 0.324], ["H", 0.8333, 0.0, 0.324], ["H", 0.6667, 0.1667, 0.324], ["H", 0.8333, 0.5, 0.324], ["H", 0.0, 0.8333, 0.324], ["H", 0.0, 0.3333, 0.324], ["Si", 0.9988, 0.5008, 0.9997], ["Si", 0.1636, 0.8343, 0.0006], ["Si", 0.0009, 0.998, 0.0013], ["Si", 0.166, 0.3369, 0.0002], ["Si", 0.3367, 0.6686, 0.0004], ["Si", 0.3346, 0.1697, 0.0], ["Si", 0.4995, 0.5023, 0.0002], ["Si", 0.6707, 0.8398, 0.0004], ["Si", 0.499, 0.0016, 1.0], ["Si", 0.6654, 0.335, 0.0], ["Si", 0.8364, 0.6712, 0.0007], ["Si", 0.8328, 0.163, 0.0008], ["C", 0.1675, 0.6677, 0.0122], ["C", 0.3325, 0.0009, 0.0126], ["C", 0.1669, 0.1689, 0.0123], ["C", 0.3332, 0.5009, 0.0133], ["C", 0.5018, 0.8363, 0.0131], ["C", 0.5002, 0.3359, 0.0134], ["C", 0.6672, 0.6697, 0.0121], ["C", 0.8362, 0.0009, 0.0142], ["C", 0.6669, 0.1679, 0.0127], ["C", 0.8326, 0.5015, 0.0125], ["C", 0.0005, 0.8338, 0.0154], ["C", 0.9977, 0.3332, 0.0127], ["Si", 0.1666, 0.6669, 0.0519], ["Si", 0.333, 0.0001, 0.0521], ["Si", 0.1668, 0.1671, 0.052], ["Si", 0.3333, 0.5, 0.0523], ["Si", 0.5003, 0.834, 0.0522], ["Si", 0.5, 0.3338, 0.0523], ["Si", 0.6669, 0.6674, 0.0519], ["Si", 0.8339, 0.9999, 0.0528], ["Si", 0.6665, 0.1668, 0.0521], ["Si", 0.8332, 0.5003, 0.052], ["Si", 0.0, 0.8333, 0.0532], ["Si", 0.9994, 0.3332, 0.0521], ["C", 0.1667, 0.5, 0.0651], ["C", 0.3333, 0.8333, 0.0651], ["C", 0.1667, 1.0, 0.0651], ["C", 0.3333, 0.3333, 0.0651], ["C", 0.5, 0.6667, 0.0651], ["C", 0.5, 0.1667, 0.0651], ["C", 0.6667, 0.5, 0.0651], ["C", 0.8333, 0.8333, 0.0651], ["C", 0.6667, 1.0, 0.0651], ["C", 0.8333, 0.3333, 0.0651], ["C", 0.0, 0.6667, 0.0651], ["C", 0.0, 0.1667, 0.0651], ["Si", 0.1667, 0.5, 0.1044], ["Si", 0.3333, 0.8333, 0.1044], ["Si", 0.1667, 1.0, 0.1044], ["Si", 0.3333, 0.3333, 0.1044], ["Si", 0.5, 0.6667, 0.1044], ["Si", 0.5, 0.1667, 0.1044], ["Si", 0.6667, 0.5, 0.1044], ["Si", 0.8333, 0.8333, 0.1044], ["Si", 0.6667, 1.0, 0.1044], ["Si", 0.8333, 0.3333, 0.1044], ["Si", 0.0, 0.6667, 0.1044], ["Si", 0.0, 0.1667, 0.1044], ["C", 0.1667, 0.6667, 0.1175], ["C", 0.3333, 0.0, 0.1175], ["C", 0.1667, 0.1667, 0.1175], ["C", 0.3333, 0.5, 0.1175], ["C", 0.5, 0.8333, 0.1175], ["C", 0.5, 0.3333, 0.1175], ["C", 0.6667, 0.6667, 0.1175], ["C", 0.8333, 0.0, 0.1175], ["C", 0.6667, 0.1667, 0.1175], ["C", 0.8333, 0.5, 0.1175], ["C", 0.0, 0.8333, 0.1175], ["C", 0.0, 0.3333, 0.1175], ["Si", 0.1667, 0.6667, 0.1566], ["Si", 0.3333, 0.0, 0.1566], ["Si", 0.1667, 0.1667, 0.1566], ["Si", 0.3333, 0.5, 0.1566], ["Si", 0.5, 0.8333, 0.1566], ["Si", 0.5, 0.3333, 0.1566], ["Si", 0.6667, 0.6667, 0.1566], ["Si", 0.8333, 0.0, 0.1566], ["Si", 0.6667, 0.1667, 0.1566], ["Si", 0.8333, 0.5, 0.1566], ["Si", 0.0, 0.8333, 0.1566], ["Si", 0.0, 0.3333, 0.1566], ["C", 1.0, 0.5, 0.1695], ["C", 0.1667, 0.8333, 0.1695], ["C", 0.0, 0.0, 0.1695], ["C", 0.1667, 0.3333, 0.1695], ["C", 0.3333, 0.6667, 0.1695], ["C", 0.3333, 0.1667, 0.1695], ["C", 0.5, 0.5, 0.1695], ["C", 0.6667, 0.8333, 0.1695], ["C", 0.5, 1.0, 0.1695], ["C", 0.6667, 0.3333, 0.1695], ["C", 0.8333, 0.6667, 0.1695], ["C", 0.8333, 0.1667, 0.1695], ["Si", 1.0, 0.5, 0.2088], ["Si", 0.1667, 0.8333, 0.2088], ["Si", 0.0, 0.0, 0.2088], ["Si", 0.1667, 0.3333, 0.2088], ["Si", 0.3333, 0.6667, 0.2088], ["Si", 0.3333, 0.1667, 0.2088], ["Si", 0.5, 0.5, 0.2088], ["Si", 0.6667, 0.8333, 0.2088], ["Si", 0.5, 1.0, 0.2088], ["Si", 0.6667, 0.3333, 0.2088], ["Si", 0.8333, 0.6667, 0.2088], ["Si", 0.8333, 0.1667, 0.2088], ["C", 0.1667, 0.6667, 0.2218], ["C", 0.3333, 0.0, 0.2218], ["C", 0.1667, 0.1667, 0.2218], ["C", 0.3333, 0.5, 0.2218], ["C", 0.5, 0.8333, 0.2218], ["C", 0.5, 0.3333, 0.2218], ["C", 0.6667, 0.6667, 0.2218], ["C", 0.8333, 0.0, 0.2218], ["C", 0.6667, 0.1667, 0.2218], ["C", 0.8333, 0.5, 0.2218], ["C", 0.0, 0.8333, 0.2218], ["C", 0.0, 0.3333, 0.2218], ["H", 0.1667, 0.6667, 0.244], ["H", 0.3333, 0.0, 0.244], ["H", 0.1667, 0.1667, 0.244], ["H", 0.3333, 0.5, 0.244], ["H", 0.5, 0.8333, 0.244], ["H", 0.5, 0.3333, 0.244], ["H", 0.6667, 0.6667, 0.244], ["H", 0.8333, 0.0, 0.244], ["H", 0.6667, 0.1667, 0.244], ["H", 0.8333, 0.5, 0.244], ["H", 0.0, 0.8333, 0.244], ["H", 0.0, 0.3333, 0.244], ["B", 0.6106, 0.5587, 0.6697], ["O", 0.372, 0.8864, 0.6815], ["Ti", 0.8795, 0.8472, 0.8768], ["O", 0.7175, 0.6118, 0.6894], ["Ti", 0.2119, 0.3594, 0.7451], ["O", 0.5678, 0.4111, 0.7666], ["O", 0.9598, 0.9051, 0.8442], ["O", 0.682, 0.8704, 0.9665], ["O", 0.1111, 0.255, 0.88], ["O", 0.0986, 0.2092, 0.9279], ["O", 0.1758, 0.5061, 0.7536], ["O", 0.9852, 0.993, 0.6025], ["B", 0.4147, 0.8056, 0.7353], ["O", 0.1657, 0.3546, 0.9668], ["O", 0.9999, 0.4976, 0.6004], ["B", 0.999, 0.8355, 0.9647], ["B", 0.9217, 0.9494, 0.6768], ["B", 0.2534, 0.0473, 0.772], ["O", 0.6021, 0.093, 0.6886], ["B", 0.3617, 0.663, 0.9394], ["O", 0.7311, 0.1341, 0.6478], ["O", 0.1931, 0.9361, 0.7531], ["O", 0.1293, 0.6813, 0.8393], ["O", 0.8931, 0.8194, 0.7885], ["O", 0.8935, 0.5355, 0.6922], ["B", 0.0566, 0.1542, 0.9022], ["O", 0.8145, 0.1808, 0.6013], ["B", 0.9952, 0.6695, 0.9042], ["O", 0.3916, 0.1609, 0.7678], ["O", 0.9736, 0.0131, 0.898], ["O", 0.1406, 0.6388, 0.7889], ["O", 0.0538, 0.1877, 0.7342], ["B", 0.2474, 0.7201, 0.899], ["B", 0.632, 0.8384, 0.8547], ["O", 0.4953, 0.0053, 0.9663], ["O", 0.0335, 0.9487, 0.6913], ["B", 0.5865, 0.9114, 0.8246], ["O", 0.9162, 0.914, 0.6488], ["O", 0.6529, 0.3328, 0.9661], ["O", 0.7025, 0.4518, 0.725], ["B", 0.1821, 0.6507, 0.8151], ["O", 0.6048, 0.462, 0.6507], ["O", 0.8991, 0.7085, 0.8954], ["O", 0.3582, 0.1794, 0.6024], ["B", 0.2131, 0.937, 0.7256], ["O", 0.294, 0.6321, 0.8268], ["O", 0.2004, 0.6369, 0.6854], ["B", 0.982, 0.5191, 0.6276], ["O", 0.1995, 0.188, 0.6769], ["O", 0.892, 0.0671, 0.7951], ["O", 0.5068, 0.6005, 0.6705], ["B", 0.7234, 0.0024, 0.9546], ["O", 0.9928, 0.5008, 0.9664], ["B", 0.7733, 0.5342, 0.7022], ["O", 0.8219, 0.1336, 0.9669], ["O", 0.6533, 0.0107, 0.9313], ["B", 0.8317, 0.1578, 0.6284], ["O", 0.3682, 0.7017, 0.6008], ["B", 0.9473, 0.0142, 0.6285], ["Ti", 0.7255, 0.996, 0.7769], ["B", 0.4282, 0.3027, 0.7684], ["O", 0.9482, 0.5502, 0.921], ["O", 0.6968, 0.8214, 0.7654], ["O", 0.9994, 0.6499, 0.6362], ["O", 0.5658, 0.9243, 0.8531], ["B", 0.7802, 0.7587, 0.7703], ["O", 0.5015, 0.5072, 0.9665], ["O", 0.6897, 0.8034, 0.876], ["B", 0.4634, 0.498, 0.939], ["O", 0.6556, 0.3471, 0.6017], ["O", 0.1932, 0.4101, 0.6708], ["O", 0.494, 0.9615, 0.6012], ["O", 0.3192, 0.3384, 0.6398], ["B", 0.4824, 0.9788, 0.6992], ["O", 0.6285, 0.8366, 0.6017], ["B", 0.2449, 0.7782, 0.6928], ["O", 0.9293, 0.3052, 0.7015], ["Ti", 0.0079, 0.465, 0.6817], ["O", 0.8688, 0.7062, 0.967], ["O", 0.265, 0.0634, 0.71], ["O", 0.1108, 0.1969, 0.8293], ["Ti", 0.8823, 0.1337, 0.7169], ["O", 0.1913, 0.3575, 0.6012], ["O", 0.3472, 0.1809, 0.9663], ["B", 0.6203, 0.1351, 0.661], ["O", 0.2911, 0.6742, 0.8766], ["B", 0.2215, 0.6344, 0.7668], ["O", 0.5844, 0.9815, 0.802], ["O", 0.6415, 0.814, 0.8264], ["B", 0.5489, 0.0422, 0.9394], ["O", 0.4706, 0.9483, 0.7272], ["O", 0.7603, 0.0997, 0.7452], ["O", 0.9545, 0.413, 0.6459], ["B", 1.0, 0.727, 0.6133], ["O", 0.1288, 0.8348, 0.9669], ["O", 0.7607, 0.6435, 0.755], ["B", 0.2283, 0.3095, 0.663], ["O", 0.1314, 0.8217, 0.6014], ["O", 0.1741, 0.8048, 0.7133], ["B", 0.1105, 0.2246, 0.854], ["B", 0.1043, 0.3237, 0.9411], ["O", 0.8675, 0.6867, 0.6013], ["O", 0.1767, 0.0406, 0.7948], ["B", 0.2421, 0.6652, 0.8505], ["B", 0.4964, 0.8334, 0.6037], ["O", 0.1381, 0.7513, 0.8969], ["Ti", 0.513, 0.3042, 0.6277], ["O", 0.9995, 0.9653, 0.9676], ["O", 0.3416, 0.7626, 0.7599], ["O", 0.5064, 0.1194, 0.9234], ["Ti", 0.3562, 0.5684, 0.6922], ["O", 0.3504, 0.672, 0.9672], ["O", 0.4109, 0.5794, 0.9275], ["O", 0.4551, 0.4671, 0.6017], ["O", 0.3371, 0.4312, 0.7165], ["O", 0.0554, 0.4052, 0.928], ["B", 0.6729, 0.5019, 0.7488], ["B", 0.318, 0.3913, 0.6139], ["Ti", 0.9973, 0.9841, 0.8083], ["O", 0.5305, 0.1768, 0.6494], ["O", 0.9455, 0.1379, 0.6355], ["O", 0.4298, 0.7154, 0.7177], ["O", 0.3192, 0.3366, 0.7709], ["B", 0.0007, 0.488, 0.9385], ["B", 0.1672, 0.0691, 0.6926], ["O", 0.4775, 0.3996, 0.9231], ["Ti", 0.4981, 0.2632, 0.9424], ["O", 0.837, 0.9897, 0.6903], ["O", 0.3121, 0.7365, 0.9241]]}, "structure_after_r2scan": {"lattice_angstrom": [[9.228, 5.328, 0.0], [-9.228, 5.328, 0.0], [0.0, 0.0, 48.241]], "sites_fractional": [["Si", 0.0001, 0.4978, 0.5676], ["Si", 0.1609, 0.8318, 0.568], ["Si", 0.9967, 0.9998, 0.5679], ["Si", 0.1692, 0.3344, 0.5679], ["Si", 0.3346, 0.6692, 0.5669], ["Si", 0.3362, 0.1657, 0.5688], ["Si", 0.4938, 0.4947, 0.5678], ["Si", 0.6632, 0.8329, 0.5675], ["Si", 0.4988, 0.9964, 0.5674], ["Si", 0.6644, 0.333, 0.568], ["Si", 0.8379, 0.6686, 0.5683], ["Si", 0.833, 0.167, 0.5677], ["C", 0.1659, 0.6666, 0.5553], ["C", 0.3313, 0.9971, 0.5559], ["C", 0.1671, 0.1658, 0.5559], ["C", 0.3325, 0.5014, 0.5545], ["C", 0.4996, 0.8328, 0.5528], ["C", 0.4992, 0.333, 0.5544], ["C", 0.6658, 0.6643, 0.5572], ["C", 0.8305, 0.9989, 0.555], ["C", 0.6652, 0.166, 0.5555], ["C", 0.8333, 0.4993, 0.5554], ["C", 0.9985, 0.8353, 0.5541], ["C", 0.0013, 0.3322, 0.5551], ["Si", 0.1667, 0.6668, 0.516], ["Si", 0.3327, 0.9992, 0.5163], ["Si", 0.1668, 0.1663, 0.5163], ["Si", 0.3331, 0.5003, 0.5157], ["Si", 0.5, 0.8333, 0.515], ["Si", 0.4997, 0.3332, 0.5158], ["Si", 0.6665, 0.666, 0.5165], ["Si", 0.8325, 0.9996, 0.5159], ["Si", 0.6661, 0.1663, 0.5161], ["Si", 0.8332, 0.4998, 0.5161], ["Si", 0.9998, 0.8338, 0.5157], ["Si", 0.0005, 0.333, 0.5159], ["C", 0.1667, 0.5, 0.5029], ["C", 0.3333, 0.8333, 0.5029], ["C", 0.1667, 1.0, 0.5029], ["C", 0.3333, 0.3333, 0.5029], ["C", 0.5, 0.6667, 0.5029], ["C", 0.5, 0.1667, 0.5029], ["C", 0.6667, 0.5, 0.5029], ["C", 0.8333, 0.8333, 0.5029], ["C", 0.6667, 1.0, 0.5029], ["C", 0.8333, 0.3333, 0.5029], ["C", 0.0, 0.6667, 0.5029], ["C", 0.0, 0.1667, 0.5029], ["Si", 0.1667, 0.5, 0.4637], ["Si", 0.3333, 0.8333, 0.4637], ["Si", 0.1667, 1.0, 0.4637], ["Si", 0.3333, 0.3333, 0.4637], ["Si", 0.5, 0.6667, 0.4637], ["Si", 0.5, 0.1667, 0.4637], ["Si", 0.6667, 0.5, 0.4637], ["Si", 0.8333, 0.8333, 0.4637], ["Si", 0.6667, 1.0, 0.4637], ["Si", 0.8333, 0.3333, 0.4637], ["Si", 0.0, 0.6667, 0.4637], ["Si", 0.0, 0.1667, 0.4637], ["C", 0.1667, 0.6667, 0.4506], ["C", 0.3333, 0.0, 0.4506], ["C", 0.1667, 0.1667, 0.4506], ["C", 0.3333, 0.5, 0.4506], ["C", 0.5, 0.8333, 0.4506], ["C", 0.5, 0.3333, 0.4506], ["C", 0.6667, 0.6667, 0.4506], ["C", 0.8333, 0.0, 0.4506], ["C", 0.6667, 0.1667, 0.4506], ["C", 0.8333, 0.5, 0.4506], ["C", 0.0, 0.8333, 0.4506], ["C", 0.0, 0.3333, 0.4506], ["Si", 0.1667, 0.6667, 0.4115], ["Si", 0.3333, 0.0, 0.4115], ["Si", 0.1667, 0.1667, 0.4115], ["Si", 0.3333, 0.5, 0.4115], ["Si", 0.5, 0.8333, 0.4115], ["Si", 0.5, 0.3333, 0.4115], ["Si", 0.6667, 0.6667, 0.4115], ["Si", 0.8333, 0.0, 0.4115], ["Si", 0.6667, 0.1667, 0.4115], ["Si", 0.8333, 0.5, 0.4115], ["Si", 0.0, 0.8333, 0.4115], ["Si", 0.0, 0.3333, 0.4115], ["C", 1.0, 0.5, 0.3986], ["C", 0.1667, 0.8333, 0.3986], ["C", 0.0, 0.0, 0.3986], ["C", 0.1667, 0.3333, 0.3986], ["C", 0.3333, 0.6667, 0.3986], ["C", 0.3333, 0.1667, 0.3986], ["C", 0.5, 0.5, 0.3986], ["C", 0.6667, 0.8333, 0.3986], ["C", 0.5, 1.0, 0.3986], ["C", 0.6667, 0.3333, 0.3986], ["C", 0.8333, 0.6667, 0.3986], ["C", 0.8333, 0.1667, 0.3986], ["Si", 1.0, 0.5, 0.3593], ["Si", 0.1667, 0.8333, 0.3593], ["Si", 0.0, 0.0, 0.3593], ["Si", 0.1667, 0.3333, 0.3593], ["Si", 0.3333, 0.6667, 0.3593], ["Si", 0.3333, 0.1667, 0.3593], ["Si", 0.5, 0.5, 0.3593], ["Si", 0.6667, 0.8333, 0.3593], ["Si", 0.5, 1.0, 0.3593], ["Si", 0.6667, 0.3333, 0.3593], ["Si", 0.8333, 0.6667, 0.3593], ["Si", 0.8333, 0.1667, 0.3593], ["C", 0.1667, 0.6667, 0.3462], ["C", 0.3333, 0.0, 0.3462], ["C", 0.1667, 0.1667, 0.3462], ["C", 0.3333, 0.5, 0.3462], ["C", 0.5, 0.8333, 0.3462], ["C", 0.5, 0.3333, 0.3462], ["C", 0.6667, 0.6667, 0.3462], ["C", 0.8333, 0.0, 0.3462], ["C", 0.6667, 0.1667, 0.3462], ["C", 0.8333, 0.5, 0.3462], ["C", 0.0, 0.8333, 0.3462], ["C", 0.0, 0.3333, 0.3462], ["H", 0.1667, 0.6667, 0.324], ["H", 0.3333, 0.0, 0.324], ["H", 0.1667, 0.1667, 0.324], ["H", 0.3333, 0.5, 0.324], ["H", 0.5, 0.8333, 0.324], ["H", 0.5, 0.3333, 0.324], ["H", 0.6667, 0.6667, 0.324], ["H", 0.8333, 0.0, 0.324], ["H", 0.6667, 0.1667, 0.324], ["H", 0.8333, 0.5, 0.324], ["H", 0.0, 0.8333, 0.324], ["H", 0.0, 0.3333, 0.324], ["Si", 0.9998, 0.4984, 0.9995], ["Si", 0.164, 0.8336, 0.0004], ["Si", 0.0004, 0.9972, 0.0015], ["Si", 0.1665, 0.3348, 0.0005], ["Si", 0.3367, 0.6678, 0.0003], ["Si", 0.3346, 0.1685, 0.0001], ["Si", 0.4994, 0.5015, 1.0], ["Si", 0.6703, 0.8382, 0.0004], ["Si", 0.499, 0.0005, 1.0], ["Si", 0.6656, 0.3339, 1.0], ["Si", 0.8364, 0.6698, 0.0003], ["Si", 0.8327, 0.1617, 0.0009], ["C", 0.1674, 0.6666, 0.012], ["C", 0.3326, 0.9999, 0.0126], ["C", 0.167, 0.1675, 0.0125], ["C", 0.3333, 0.5002, 0.0132], ["C", 0.5015, 0.8352, 0.013], ["C", 0.5004, 0.3354, 0.0133], ["C", 0.6673, 0.6684, 0.012], ["C", 0.8359, 0.9997, 0.0143], ["C", 0.667, 0.167, 0.0127], ["C", 0.8337, 0.5005, 0.0121], ["C", 0.0004, 0.8326, 0.0154], ["C", 0.9982, 0.3316, 0.0128], ["Si", 0.1666, 0.6667, 0.0518], ["Si", 0.3329, 0.9997, 0.052], ["Si", 0.1667, 0.1667, 0.0521], ["Si", 0.3334, 0.4998, 0.0522], ["Si", 0.5003, 0.8338, 0.0521], ["Si", 0.5, 0.3337, 0.0522], ["Si", 0.6669, 0.6671, 0.0518], ["Si", 0.8338, 0.9997, 0.0527], ["Si", 0.6666, 0.1667, 0.052], ["Si", 0.8333, 0.5001, 0.0518], ["Si", 0.9999, 0.833, 0.0531], ["Si", 0.9993, 0.3327, 0.0521], ["C", 0.1667, 0.5, 0.0651], ["C", 0.3333, 0.8333, 0.0651], ["C", 0.1667, 1.0, 0.0651], ["C", 0.3333, 0.3333, 0.0651], ["C", 0.5, 0.6667, 0.0651], ["C", 0.5, 0.1667, 0.0651], ["C", 0.6667, 0.5, 0.0651], ["C", 0.8333, 0.8333, 0.0651], ["C", 0.6667, 1.0, 0.0651], ["C", 0.8333, 0.3333, 0.0651], ["C", 0.0, 0.6667, 0.0651], ["C", 0.0, 0.1667, 0.0651], ["Si", 0.1667, 0.5, 0.1044], ["Si", 0.3333, 0.8333, 0.1044], ["Si", 0.1667, 1.0, 0.1044], ["Si", 0.3333, 0.3333, 0.1044], ["Si", 0.5, 0.6667, 0.1044], ["Si", 0.5, 0.1667, 0.1044], ["Si", 0.6667, 0.5, 0.1044], ["Si", 0.8333, 0.8333, 0.1044], ["Si", 0.6667, 1.0, 0.1044], ["Si", 0.8333, 0.3333, 0.1044], ["Si", 0.0, 0.6667, 0.1044], ["Si", 0.0, 0.1667, 0.1044], ["C", 0.1667, 0.6667, 0.1175], ["C", 0.3333, 0.0, 0.1175], ["C", 0.1667, 0.1667, 0.1175], ["C", 0.3333, 0.5, 0.1175], ["C", 0.5, 0.8333, 0.1175], ["C", 0.5, 0.3333, 0.1175], ["C", 0.6667, 0.6667, 0.1175], ["C", 0.8333, 0.0, 0.1175], ["C", 0.6667, 0.1667, 0.1175], ["C", 0.8333, 0.5, 0.1175], ["C", 0.0, 0.8333, 0.1175], ["C", 0.0, 0.3333, 0.1175], ["Si", 0.1667, 0.6667, 0.1566], ["Si", 0.3333, 0.0, 0.1566], ["Si", 0.1667, 0.1667, 0.1566], ["Si", 0.3333, 0.5, 0.1566], ["Si", 0.5, 0.8333, 0.1566], ["Si", 0.5, 0.3333, 0.1566], ["Si", 0.6667, 0.6667, 0.1566], ["Si", 0.8333, 0.0, 0.1566], ["Si", 0.6667, 0.1667, 0.1566], ["Si", 0.8333, 0.5, 0.1566], ["Si", 0.0, 0.8333, 0.1566], ["Si", 0.0, 0.3333, 0.1566], ["C", 1.0, 0.5, 0.1695], ["C", 0.1667, 0.8333, 0.1695], ["C", 0.0, 0.0, 0.1695], ["C", 0.1667, 0.3333, 0.1695], ["C", 0.3333, 0.6667, 0.1695], ["C", 0.3333, 0.1667, 0.1695], ["C", 0.5, 0.5, 0.1695], ["C", 0.6667, 0.8333, 0.1695], ["C", 0.5, 1.0, 0.1695], ["C", 0.6667, 0.3333, 0.1695], ["C", 0.8333, 0.6667, 0.1695], ["C", 0.8333, 0.1667, 0.1695], ["Si", 1.0, 0.5, 0.2088], ["Si", 0.1667, 0.8333, 0.2088], ["Si", 0.0, 0.0, 0.2088], ["Si", 0.1667, 0.3333, 0.2088], ["Si", 0.3333, 0.6667, 0.2088], ["Si", 0.3333, 0.1667, 0.2088], ["Si", 0.5, 0.5, 0.2088], ["Si", 0.6667, 0.8333, 0.2088], ["Si", 0.5, 1.0, 0.2088], ["Si", 0.6667, 0.3333, 0.2088], ["Si", 0.8333, 0.6667, 0.2088], ["Si", 0.8333, 0.1667, 0.2088], ["C", 0.1667, 0.6667, 0.2218], ["C", 0.3333, 0.0, 0.2218], ["C", 0.1667, 0.1667, 0.2218], ["C", 0.3333, 0.5, 0.2218], ["C", 0.5, 0.8333, 0.2218], ["C", 0.5, 0.3333, 0.2218], ["C", 0.6667, 0.6667, 0.2218], ["C", 0.8333, 0.0, 0.2218], ["C", 0.6667, 0.1667, 0.2218], ["C", 0.8333, 0.5, 0.2218], ["C", 0.0, 0.8333, 0.2218], ["C", 0.0, 0.3333, 0.2218], ["H", 0.1667, 0.6667, 0.244], ["H", 0.3333, 0.0, 0.244], ["H", 0.1667, 0.1667, 0.244], ["H", 0.3333, 0.5, 0.244], ["H", 0.5, 0.8333, 0.244], ["H", 0.5, 0.3333, 0.244], ["H", 0.6667, 0.6667, 0.244], ["H", 0.8333, 0.0, 0.244], ["H", 0.6667, 0.1667, 0.244], ["H", 0.8333, 0.5, 0.244], ["H", 0.0, 0.8333, 0.244], ["H", 0.0, 0.3333, 0.244], ["B", 0.6468, 0.5422, 0.67], ["O", 0.3996, 0.8682, 0.6836], ["Ti", 0.8955, 0.8263, 0.8819], ["O", 0.7637, 0.59, 0.6873], ["Ti", 0.2967, 0.3451, 0.746], ["O", 0.6313, 0.3354, 0.7662], ["O", 0.9844, 0.8718, 0.8497], ["O", 0.6826, 0.8683, 0.9665], ["O", 0.1476, 0.2067, 0.8812], ["O", 0.1171, 0.1963, 0.9293], ["O", 0.2673, 0.4949, 0.7556], ["O", 0.9837, 0.9982, 0.6013], ["B", 0.4694, 0.8046, 0.7364], ["O", 0.1694, 0.3479, 0.9669], ["O", 0.0061, 0.4925, 0.6009], ["B", 0.9996, 0.8361, 0.9646], ["B", 0.003, 0.9369, 0.6724], ["B", 0.2989, 0.9982, 0.7795], ["O", 0.6246, 0.0841, 0.6866], ["B", 0.3432, 0.6452, 0.9397], ["O", 0.7393, 0.177, 0.6434], ["O", 0.223, 0.9191, 0.7568], ["O", 0.1493, 0.64, 0.8382], ["O", 0.9428, 0.753, 0.7964], ["O", 0.9471, 0.5256, 0.6943], ["B", 0.0895, 0.1224, 0.9055], ["O", 0.8432, 0.1774, 0.6009], ["B", 0.9633, 0.6194, 0.9044], ["O", 0.4421, 0.1028, 0.7771], ["O", 0.0176, 0.9777, 0.9047], ["O", 0.1984, 0.6024, 0.7898], ["O", 0.1287, 0.1922, 0.7335], ["B", 0.2301, 0.7089, 0.8987], ["B", 0.6769, 0.8525, 0.8554], ["O", 0.4952, 0.0045, 0.9662], ["O", 0.1273, 0.9389, 0.6807], ["B", 0.6363, 0.8908, 0.8211], ["O", 0.9637, 0.8989, 0.6452], ["O", 0.6537, 0.3316, 0.966], ["O", 0.7382, 0.4257, 0.7227], ["B", 0.2355, 0.6581, 0.815], ["O", 0.6181, 0.4382, 0.651], ["O", 0.8631, 0.6566, 0.8972], ["O", 0.3578, 0.1738, 0.602], ["B", 0.2509, 0.9227, 0.7294], ["O", 0.3745, 0.7379, 0.8273], ["O", 0.2444, 0.6198, 0.6918], ["B", 0.01, 0.5229, 0.6284], ["O", 0.2747, 0.1938, 0.6805], ["O", 0.9604, 0.0091, 0.7928], ["O", 0.5546, 0.5993, 0.6721], ["B", 0.7234, 0.0001, 0.9548], ["O", 0.0001, 0.4927, 0.9661], ["B", 0.8182, 0.5151, 0.7014], ["O", 0.8216, 0.1317, 0.967], ["O", 0.6528, 0.0081, 0.9315], ["B", 0.8185, 0.1366, 0.6278], ["O", 0.3691, 0.7001, 0.6008], ["B", 0.9359, 0.9841, 0.6278], ["Ti", 0.794, 0.9345, 0.774], ["B", 0.4893, 0.2432, 0.7706], ["O", 0.9244, 0.5034, 0.921], ["O", 0.7638, 0.7536, 0.767], ["O", 0.003, 0.6422, 0.6365], ["O", 0.6425, 0.9569, 0.8469], ["B", 0.8433, 0.691, 0.7755], ["O", 0.5019, 0.5064, 0.9663], ["O", 0.7294, 0.8347, 0.8795], ["B", 0.4596, 0.4926, 0.939], ["O", 0.6537, 0.3309, 0.6017], ["O", 0.238, 0.398, 0.6772], ["O", 0.4975, 0.9603, 0.6011], ["O", 0.3327, 0.3272, 0.6397], ["B", 0.5145, 0.9687, 0.6993], ["O", 0.6295, 0.8337, 0.6013], ["B", 0.2794, 0.761, 0.6969], ["O", 0.9605, 0.2741, 0.6996], ["Ti", 0.0568, 0.4489, 0.6835], ["O", 0.8702, 0.7055, 0.9667], ["O", 0.3089, 0.051, 0.7145], ["O", 0.1627, 0.1532, 0.8309], ["Ti", 0.9562, 0.1189, 0.7157], ["O", 0.1963, 0.3465, 0.6021], ["O", 0.3477, 0.1792, 0.9663], ["B", 0.6231, 0.1338, 0.6603], ["O", 0.3258, 0.7391, 0.8773], ["B", 0.2897, 0.6184, 0.7681], ["O", 0.6507, 0.938, 0.795], ["O", 0.6616, 0.7783, 0.8304], ["B", 0.5494, 0.041, 0.9394], ["O", 0.5151, 0.9438, 0.7274], ["O", 0.8205, 0.0327, 0.7419], ["O", 0.0246, 0.434, 0.6466], ["B", 0.0002, 0.7212, 0.614], ["O", 0.1296, 0.8364, 0.9668], ["O", 0.8294, 0.5717, 0.7626], ["B", 0.2741, 0.3028, 0.6664], ["O", 0.1308, 0.8156, 0.6016], ["O", 0.2102, 0.7904, 0.7172], ["B", 0.1544, 0.1761, 0.8556], ["B", 0.1044, 0.3026, 0.9418], ["O", 0.8678, 0.6817, 0.6019], ["O", 0.2298, 0.9674, 0.8043], ["B", 0.2867, 0.7131, 0.8505], ["B", 0.4977, 0.8309, 0.6035], ["O", 0.1014, 0.7027, 0.894], ["Ti", 0.5131, 0.284, 0.6278], ["O", 0.9979, 0.9645, 0.9679], ["O", 0.3912, 0.7562, 0.7606], ["O", 0.5052, 0.1165, 0.9232], ["Ti", 0.412, 0.564, 0.6959], ["O", 0.3542, 0.674, 0.9671], ["O", 0.3973, 0.5662, 0.9275], ["O", 0.4602, 0.4654, 0.6019], ["O", 0.4207, 0.4307, 0.7178], ["O", 0.0358, 0.3652, 0.9288], ["B", 0.7303, 0.4459, 0.7503], ["B", 0.3251, 0.3827, 0.6142], ["Ti", 0.0461, 0.9268, 0.8131], ["O", 0.5096, 0.148, 0.651], ["O", 0.8731, 0.0566, 0.6391], ["O", 0.4952, 0.7173, 0.72], ["O", 0.3895, 0.2904, 0.7697], ["B", 0.9888, 0.455, 0.9389], ["B", 0.239, 0.0621, 0.6916], ["O", 0.4779, 0.397, 0.923], ["Ti", 0.4989, 0.261, 0.9426], ["O", 0.9364, 0.9831, 0.6901], ["O", 0.2657, 0.6926, 0.9249]]}, "definitions": "The barrier for holes is the channel's valence edge less the insulator's, and that for electrons is the insulator's conduction edge less the channel's. By our own rule, the glass's valence edge passes over one filled level for every 20 anions, which in oxides usually puts it 0.2 to 0.7 eV under the highest, and with nitrogen can put it further. Its conduction edge passes over up to as many empty levels that are spread over fewer than ten atoms.", "run_times": ["r²SCAN and HSE06 on the channel's crystal (8 atoms): 8 s on 16 vCPUs (Intel Xeon).", "melt, quench and vibrations of the glass with PET-MAD, 6 runs (130 atoms): 1,421 to 1,975 s each on 4 vCPUs (Intel Xeon).", "r²SCAN relaxation of the glass in the DFT code, 6 runs (130 atoms): 247 to 1,695 s each on 16 vCPUs (AMD EPYC, Intel Xeon).", "levels of the glass in the DFT code, once with HSE06 and twice with dielectric-dependent PBE0, 6 runs (130 atoms): 277 to 676 s each on 16 vCPUs (AMD EPYC).", "melt and quench of the insulator on the channel with PET-MAD, 10 runs (297 atoms): 722 to 1,827 s each on 16 vCPUs (AMD EPYC, Intel Xeon).", "r²SCAN relaxation of the stack in the DFT code, 10 runs (393 atoms): 188 to 822 s each on 16 vCPUs (AMD EPYC, Intel Xeon)."]}